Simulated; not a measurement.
{"formula": "Rb2MnP2S6", "space_group": "P2_1/c", "property": "phonon spectrum", "method": {"name": "harmonic phonons by finite displacements in r²SCAN+rVV10", "program": "The DFT code for the forces and phonopy 4.13 for the interpolation, with our own scripts for the force constants and sums", "known_error": "In our tests of r²SCAN on magnetic insulators, mostly with a U, the highest optical frequency at Γ, without any longitudinal shift, was typically 1% from the measured one and at worst 35% (17 crystals), and the entropy, which lacks the spins' part, up to 22% too low (4)."}, "notes": ["The force constants are from frozen waves at 8 distinct wavevectors, on a superlattice that is at least 12 Å across.", "The LO–TO splitting is from Born charges and ε∞ found by perturbation theory with PBEsol+U, on the crystal as relaxed in PBEsol+U, with a U of 3.9 eV on Mn, so the longitudinal modes and the highest frequency are less sure than the rest.", "The optical frequencies at Γ are without the shift of the longitudinal modes.", "The sums over the modes are given whether or not the crystal survives to each temperature, and leave out anharmonicity, thermal expansion and the spins' part.", "An instability between the calculated wavevectors could be missed, as could a weak one to a uniform strain.", "The Debye temperature is that of a Debye spectrum with the same mean frequency, and can lie far from the usual one, which rests on the sound waves.", "The dispersion's lines are in the reciprocal axes of the conventional cell, and run from Γ up to the wave that doubles the primitive cell. A point with * is interpolated, which is least sure for the lowest branches, and can make a real mode imaginary. At ζ = 0 the longitudinal modes have their shift for that direction.", "Wavevectors q are in the reciprocal axes of the conventional cell.", "The remaining notes are on the crystal's structure and ground state.", "Without a U, the gap in r²SCAN+rVV10 of a compound with moments on an open d shell can be several times too narrow.", "r²SCAN+rVV10 can choose the wrong magnetic order, or give one to a crystal that really has none."], "structure": {"cell": {"a": 6.124, "b": 12.239, "c": 8.991, "beta": 124.55}, "sites": [["Rb", "4e", 0.2949, 0.1745, 0.5244], ["Mn", "2a", 0, 0, 0], ["P", "4e", 0.3423, 0.5408, 0.3728], ["S", "4e", 0.0443, 0.0698, 0.7451], ["S", "4e", 0.2235, 0.6689, 0.4534], ["S", "4e", 0.4727, 0.0774, 0.2481]], "relaxed_in": "r²SCAN+rVV10", "starting_structure": "a measured one from the Crystallography Open Database"}, "values": {"has_imaginary_modes": false, "highest_frequency_cm-1": 638, "optical_frequencies_at_gamma_cm-1": [35, 40, 40, 43, 48, 50, 50, 51, 59, 65, 72, 74, 77, 80, 81, 84, 88, 98, 102, 105, 108, 119, 120, 121, 124, 124, 126, 154, 154, 181, 181, 182, 182, 183, 185, 193, 193, 221, 222, 224, 224, 247, 251, 260, 263, 277, 280, 285, 287, 384, 385, 450, 450, 559, 560, 566, 575, 587, 588, 593, 596, 607, 612], "highest_longitudinal_frequency_at_gamma_cm-1": 636, "frequencies_at_zone_boundary_cm-1": {"q = (0, 1/2, 0)": [22, 22, 25, 25, 43, 43, 47, 47, 50, 50, 51, 51, 65, 65, 77, 77, 80, 80, 88, 88, 103, 103, 111, 111, 121, 121, 122, 122, 125, 125, 154, 154, 181, 181, 182, 182, 184, 184, 193, 193, 222, 222, 224, 224, 249, 249, 262, 262, 279, 279, 286, 286, 385, 385, 451, 451, 559, 559, 570, 570, 589, 589, 601, 601, 610, 610], "q = (0, 0, 1/2)": [28, 28, 40, 40, 41, 41, 47, 47, 52, 52, 58, 58, 69, 69, 77, 77, 82, 82, 86, 86, 102, 102, 107, 107, 122, 122, 125, 125, 128, 128, 152, 152, 179, 179, 180, 180, 183, 183, 193, 193, 222, 222, 223, 223, 249, 249, 262, 262, 283, 283, 286, 286, 384, 384, 454, 454, 559, 559, 568, 568, 592, 592, 597, 597, 604, 604], "q = (1/2, 0, 0)": [30, 37, 37, 45, 48, 51, 54, 55, 58, 67, 68, 70, 71, 74, 77, 83, 85, 86, 87, 89, 90, 96, 121, 122, 128, 129, 134, 137, 140, 140, 144, 144, 171, 172, 174, 176, 185, 187, 198, 199, 216, 217, 229, 229, 250, 251, 263, 264, 272, 275, 276, 278, 383, 383, 444, 450, 558, 558, 579, 583, 588, 589, 606, 617, 623, 624], "q = (0, 1/2, 1/2)": [31, 31, 33, 33, 36, 36, 50, 50, 52, 52, 64, 64, 70, 70, 74, 74, 81, 81, 87, 87, 102, 102, 107, 107, 122, 122, 126, 126, 128, 128, 152, 152, 179, 179, 180, 180, 182, 182, 193, 193, 222, 222, 223, 223, 249, 249, 262, 262, 283, 283, 286, 286, 384, 384, 454, 454, 559, 559, 569, 569, 594, 594, 596, 596, 604, 604], "q = (1/2, 0, 1/2)": [32, 32, 40, 40, 52, 52, 58, 58, 60, 60, 61, 61, 70, 70, 76, 76, 81, 81, 83, 83, 94, 94, 120, 120, 130, 130, 136, 136, 140, 140, 144, 144, 172, 172, 176, 176, 188, 188, 199, 199, 217, 217, 234, 234, 250, 250, 263, 263, 272, 272, 277, 277, 383, 383, 445, 445, 558, 558, 581, 581, 589, 589, 601, 601, 636, 636], "q = (1/2, 1/2, 0)": [33, 33, 38, 38, 51, 51, 57, 57, 62, 62, 64, 64, 76, 76, 77, 77, 83, 83, 92, 92, 94, 94, 122, 122, 129, 129, 136, 136, 140, 140, 144, 144, 172, 172, 175, 175, 186, 186, 199, 199, 217, 217, 229, 229, 250, 250, 263, 263, 274, 274, 277, 277, 383, 383, 447, 447, 558, 558, 583, 583, 586, 586, 611, 611, 624, 624], "q = (1/2, 1/2, 1/2)": [35, 35, 38, 38, 50, 50, 57, 57, 60, 60, 67, 67, 67, 67, 76, 76, 78, 78, 86, 86, 93, 93, 120, 120, 130, 130, 136, 136, 140, 140, 144, 144, 172, 172, 176, 176, 188, 188, 199, 199, 217, 217, 234, 234, 250, 250, 263, 263, 272, 272, 277, 277, 383, 383, 445, 445, 558, 558, 585, 585, 585, 585, 602, 602, 635, 635]}, "dispersion_cm-1": {"(ζ, 0, 0)": {"ζ = 0": [0, 0, 0, 35, 40, 40, 43, 48, 50, 50, 57, 59, 66, 72, 74, 78, 80, 81, 84, 88, 98, 102, 106, 109, 119, 120, 124, 124, 126, 127, 154, 155, 181, 181, 181, 183, 183, 185, 193, 212, 221, 222, 224, 225, 247, 251, 263, 263, 277, 285, 286, 287, 384, 385, 450, 454, 559, 560, 566, 575, 587, 588, 593, 598, 612, 625], "ζ = 1/4*": [30, 33, 36, 37, 43, 45, 52, 55, 58, 61, 62, 65, 71, 72, 78, 80, 84, 86, 92, 93, 97, 99, 99, 100, 122, 122, 125, 126, 136, 137, 147, 148, 175, 176, 182, 186, 190, 190, 195, 198, 218, 220, 226, 227, 249, 251, 263, 264, 274, 280, 282, 283, 384, 384, 446, 452, 559, 559, 573, 576, 589, 593, 598, 603, 620, 624], "ζ = 1/2": [30, 37, 37, 45, 48, 51, 54, 55, 58, 67, 68, 70, 71, 74, 77, 83, 85, 86, 87, 89, 90, 96, 121, 122, 128, 129, 134, 137, 140, 140, 144, 144, 171, 172, 174, 176, 185, 187, 198, 199, 216, 217, 229, 229, 250, 251, 263, 264, 272, 275, 276, 278, 383, 383, 444, 450, 558, 558, 579, 583, 588, 589, 606, 617, 623, 624]}, "(0, ζ, 0)": {"ζ = 0": [0, 0, 0, 35, 40, 41, 43, 49, 50, 50, 51, 59, 65, 72, 76, 77, 80, 81, 84, 92, 102, 105, 109, 110, 120, 121, 121, 124, 124, 126, 154, 154, 181, 181, 181, 182, 183, 185, 193, 194, 222, 223, 224, 224, 247, 251, 260, 263, 278, 280, 285, 287, 384, 385, 450, 452, 559, 560, 566, 575, 588, 593, 596, 602, 607, 612], "ζ = 1/4*": [11, 13, 23, 31, 34, 44, 45, 49, 49, 51, 51, 61, 61, 69, 76, 77, 80, 83, 84, 91, 102, 104, 110, 111, 121, 121, 121, 123, 124, 126, 154, 154, 181, 181, 182, 182, 183, 184, 193, 193, 222, 223, 223, 224, 247, 250, 260, 263, 278, 280, 285, 287, 384, 385, 450, 451, 559, 560, 567, 573, 588, 591, 598, 602, 608, 611], "ζ = 1/2": [22, 22, 25, 25, 43, 43, 47, 47, 50, 50, 51, 51, 65, 65, 77, 77, 80, 80, 88, 88, 103, 103, 111, 111, 121, 121, 122, 122, 125, 125, 154, 154, 181, 181, 182, 182, 184, 184, 193, 193, 222, 222, 224, 224, 249, 249, 262, 262, 279, 279, 286, 286, 385, 385, 451, 451, 559, 559, 570, 570, 589, 589, 601, 601, 610, 610]}, "(0, 0, ζ)": {"ζ = 0": [0, 0, 0, 35, 40, 40, 43, 48, 50, 50, 55, 59, 68, 72, 74, 78, 80, 81, 88, 92, 98, 102, 108, 109, 119, 120, 124, 124, 125, 126, 154, 154, 181, 181, 181, 182, 183, 185, 193, 194, 221, 222, 224, 225, 247, 251, 260, 263, 277, 285, 285, 287, 384, 385, 450, 456, 559, 560, 566, 575, 587, 588, 593, 600, 608, 612], "ζ = 1/4*": [19, 20, 33, 33, 41, 41, 44, 46, 51, 55, 56, 58, 69, 70, 75, 78, 80, 83, 88, 88, 99, 104, 106, 108, 120, 122, 124, 125, 126, 128, 153, 153, 179, 179, 182, 182, 184, 184, 193, 194, 221, 222, 223, 224, 248, 250, 261, 263, 279, 284, 285, 287, 384, 385, 451, 456, 559, 560, 567, 572, 590, 590, 593, 601, 604, 609], "ζ = 1/2": [28, 28, 40, 40, 41, 41, 47, 47, 52, 52, 58, 58, 69, 69, 77, 77, 82, 82, 86, 86, 102, 102, 107, 107, 122, 122, 125, 125, 128, 128, 152, 152, 179, 179, 180, 180, 183, 183, 193, 193, 222, 222, 223, 223, 249, 249, 262, 262, 283, 283, 286, 286, 384, 384, 454, 454, 559, 559, 568, 568, 592, 592, 597, 597, 604, 604]}}, "density_of_states": {"bin_width_cm-1": 40, "percent_of_modes": [6, 18, 12, 13, 12, 6, 10, 3, 0, 3, 0, 3, 0, 3, 8, 5]}, "mean_frequency_cm-1": 224, "mean_frequency_by_element_cm-1": {"Rb": 62, "Mn": 131, "P": 416, "S": 229}, "debye_temperature_of_the_mean_frequency_K": 429, "widest_gap_cm-1": 101, "branch_groups": [{"branches": 32, "range_cm-1": [0, 155], "kinetic_energy_percent": {"S": 44, "Rb": 37, "Mn": 13}}, {"branches": 12, "range_cm-1": [171, 234], "kinetic_energy_percent": {"S": 78, "Mn": 15}}, {"branches": 2, "range_cm-1": [247, 251], "kinetic_energy_percent": {"S": 79, "P": 20}}, {"branches": 6, "range_cm-1": [260, 287], "kinetic_energy_percent": {"S": 74, "P": 24}}, {"branches": 2, "range_cm-1": [383, 385], "kinetic_energy_percent": {"S": 77, "P": 23}}, {"branches": 2, "range_cm-1": [444, 457], "kinetic_energy_percent": {"S": 79, "P": 21}}, {"branches": 2, "range_cm-1": [558, 560], "kinetic_energy_percent": {"P": 74, "S": 26}}, {"branches": 8, "range_cm-1": [566, 638], "kinetic_energy_percent": {"P": 62, "S": 37}}], "zero_point_energy_meV_per_atom": 41.6, "vibrational_free_energy_meV_per_atom": {"50 K": 41, "100 K": 36, "200 K": 15, "298 K": -15, "600 K": -147, "1000 K": -380}, "vibrational_entropy_J_per_K_mol_atoms": {"50 K": 5.6, "100 K": 13.3, "200 K": 25.1, "298 K": 33.3, "600 K": 49.5, "1000 K": 61.9}, "isochoric_heat_capacity_J_per_K_mol_atoms": {"50 K": 8.2, "100 K": 14.2, "200 K": 19.5, "298 K": 21.8, "600 K": 24.0, "1000 K": 24.6}, "isochoric_specific_heat_at_298_K_J_per_g_K": 0.5, "mean_on_site_force_constant_N_per_m": {"Rb": 23, "Mn": 70, "P": 392, "S": 143}, "rms_displacement_along_one_axis_at_298_K_Å": {"Rb": 0.184, "Mn": 0.144, "P": 0.117, "S": 0.146}, "rms_displacement_along_one_axis_at_0_K_Å": {"Rb": 0.061, "Mn": 0.056, "P": 0.049, "S": 0.061}, "rms_displacement_by_axis_at_298_K_Å": {"Rb": {"a": 0.19, "b": 0.174, "c": 0.161}, "Mn": {"a": 0.107, "b": 0.162, "c": 0.138}, "P": {"a": 0.103, "b": 0.123, "c": 0.12}, "S": {"a": 0.123, "b": 0.154, "c": 0.149}}}, "ground_state": {"method": "r²SCAN+rVV10", "program": "dft", "energy_above_hull_meV_per_atom": 0, "magnetic_order": "antiferromagnetic"}, "notes_on_the_results": {"notes": ["The zone's boundary is listed only where a wave doubles the cell. The softest mode there has 40% of its kinetic energy on S, 36% on Rb, 13% on P and 12% on Mn.", "The forces are those of its calculated antiferromagnetic order at 0 K."]}, "run_times": {"this_property": ["r²SCAN+rVV10 single point, 159 runs (spin-polarised): from 27 s (44 atoms, 24 k-points) to 2.2 min (88 atoms, 12 k-points) on 16 vCPUs, summing to 2.8 h.", "PBEsol+U single point, 2 runs (44 atoms, spin-polarised): 12 s (12 k-points) and 19 s (36 k-points) on 16 vCPUs (AMD EPYC).", "PBEsol+U relaxation (44 atoms, 12 k-points, spin-polarised, 7 steps): 20 s on 16 vCPUs (AMD EPYC).", "PBEsol+U single point with band energies, 2 runs (44 atoms, 36 k-points, spin-polarised): 48 s (bands at 25 k-points) and 73 s (bands at 57 k-points) on 16 vCPUs (AMD EPYC).", "PBEsol+U DFPT permittivity and Born charges with their ground state (44 atoms, 16 k-points, further k-points of its own for the field's response, spin-polarised): 1.9 min on 16 vCPUs (AMD EPYC).", "phonopy, phonon spectrum and thermal properties from given force constants (22 atoms): 4 s on 4 vCPUs (AMD EPYC).", "phonopy, phonon density of states from given force constants (22 atoms): 2 s on 4 vCPUs (AMD EPYC).", "phonopy, phonon dispersion from given force constants (22 atoms): 2 s on 4 vCPUs (AMD EPYC).", "Together these used 46 vCPU-hours."]}}